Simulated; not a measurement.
{"formula": "Pd3Au4In", "space_group": "Immm", "property": "orbital make-up of the electronic states", "method": {"name": "r²SCAN, with Löwdin's projections of the states", "program": "our DFT code", "known_error": "In our tests on 61 crystals, our DFT code and VASP agreed within 0.05 eV on a centre and 1 point on a share nine times in ten, but another choice of orbitals often changes a share by 10 to 60% of itself, and typically moves a centre by 0.1 eV, or by 0.3 for an early metal's d and 0.7 for a metal's p."}, "notes": ["Our DFT code projects the states on free atoms' orbitals, made orthogonal by Löwdin's method, and our own script averages over energy, so counts and shares are approximate.", "A shell's centre is the mean energy of the middle 80% of its filled states, over all its element's atoms, and its marks are the means around their 10% and 90% points. Its count includes its share of the bonds, so a formally empty shell has one too.", "Energies are from the Fermi level, and states are counted down to −12 eV, or −17 for In 5s and In 5p. A shell may have gaps between its marks, so its centre is a mean and needn't be a level. Weight in a distant band can pull a mark far out, and the centre too.", "Densities of states are of both spins, and are converged to about 5%, except beside narrow peaks and in dips. Those at the Fermi level are averaged over about 0.1 eV, so beside a steep edge they take in its tail.", "The rest of the states lies in shells that aren't named, such as most elements' outer s, or in no orbital, as between the atoms. Most metals' empty p shells aren't projected on, so their neighbours' counts and shares take in part of that weight.", "These states are calculated without spin–orbit coupling, which would split Au 5d and In 5p."], "caution": "The crystal's structure or ground state is in some doubt; see the notes after the results.", "values": {"filled_shells": {"Pd 4d": {"electrons_per_atom": 9.4, "centre_eV": -2.52, "lower_mark_eV": -4.9, "upper_mark_eV": -1.1}, "Au 5d": {"electrons_per_atom": 9.7, "centre_eV": -4.34, "lower_mark_eV": -6.1, "upper_mark_eV": -2.0}, "In 5s": {"electrons_per_atom": 1.2, "centre_eV": -6.34, "lower_mark_eV": -8.4, "upper_mark_eV": -1.2}, "In 5p": {"electrons_per_atom": 2.0, "centre_eV": -4.1, "lower_mark_eV": -6.7, "upper_mark_eV": -0.9}}, "states_at_the_fermi_level_per_eV_per_atom": 0.37, "mean_states_per_eV_per_atom_in_ranges_from_the_fermi_level": {"−1.5 to 0 eV": 0.73, "−0.3 to 0 eV": 0.36, "0 to 0.3 eV": 0.33, "0 to 1.5 eV": 0.29}, "shares_at_the_fermi_level_percent": {"Pd 4d": 35, "Au 5d": 15, "In 5p": 13, "In 5s": 3, "the rest": 34}, "states_at_the_fermi_level_per_eV_per_atom_of_its_element": {"Pd 4d": 0.34, "Au 5d": 0.11, "In 5s": 0.093, "In 5p": 0.39}}, "structure": {"cell": {"a": 3.963, "b": 4.165, "c": 16.231}, "sites": [["Pd", "2a", 0, 0, 0], ["Pd", "4j", 0.5, 0, 0.3775], ["Au", "4i", 0, 0, 0.2489], ["Au", "4j", 0.5, 0, 0.1244], ["In", "2c", 0.5, 0.5, 0]], "relaxed_in": "r²SCAN", "starting_structure": "a calculated one from the Alexandria database"}, "ground_state": {"method": "r²SCAN", "program": "our DFT code", "energy_above_hull_meV_per_atom": 15, "magnetic_order": "none"}, "notes_on_the_results": {"notes": ["Within 1.5 eV of the Fermi level the density of states, per eV and atom and averaged over about 0.1 eV, is highest (1.95) at the lower end of that range. Within 1.5 eV of the Fermi level it is lowest (0.23) at the upper end of that range.", "The remaining notes are on the crystal's structure and ground state.", "The crystal's relaxation moved far from the starting structure."]}, "run_times": {"this_property": ["Our DFT code, r²SCAN single point with density of states (8 atoms, 9×9×9 k-mesh, 17×17×17 k-mesh for the density of states): 42 s on 16 vCPUs (AMD EPYC)."]}}